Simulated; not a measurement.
{"formula": "Hf2C", "space_group": "Fd-3m", "property": "dilute substitutional solute", "of": {"solute": "Sn"}, "method": {"name": "r²SCAN supercell, relaxed in a fixed cell and corrected for its strain", "program": "dft", "known_error": "In pure non-magnetic metals, plain r²SCAN missed 22 measured heats of solution by 0.13 eV on average and up to 0.5, 32 changes of volume by 0.6 Å³ and up to 3.8, with transition metals' the worst, and 18 bindings with a vacancy by 0.07 eV and up to 0.2, and all three heats at saturation were 0.3 to 0.7 eV too high; no compound was checked."}, "notes": ["One atom of Sn took the place of one of Hf or C in a supercell of 72 atoms that repeats every 11.3 Å, and the atoms were relaxed in the fixed cell. Each of two unlike sites was calculated.", "The values leave out spin–orbit coupling."], "values": {"replaces": "Hf", "heat_of_solution_from_its_element_eV": 2.99, "chemical_potential_of_the_replaced_atom_for_that_heat_from_its_element_eV": 0.0, "heat_of_solution_at_saturation_eV": 4.27, "change_of_volume_Å3_per_solute_atom": -1.1}, "structure": {"origin_choice": 2, "cell": {"a": 9.244}, "sites": [["Hf", "32e", 0.2445, 0.2445, 0.2445], ["C", "16c", 0, 0, 0]], "relaxed_in": "r²SCAN", "starting_structure": "a calculated one from the Alexandria database"}, "ground_state": {"method": "r²SCAN", "program": "dft", "energy_above_hull_meV_per_atom": 8, "magnetic_order": "none"}, "notes_on_the_results": {"notes": ["Its heat of solution on Hf is 2.99 eV, counted from grey Sn (space group Fd-3m). That is for the growth of the host that favours the solute most, with a chemical potential, counted from the element at 0 K, of 0.00 eV for Hf, in equilibrium with elemental Hf. The heat would be 3.94 eV on C, in the growth that favours each. At saturation the heat on Hf is 4.27 eV, with chemical potentials, counted from the elements at 0 K, of −1.27 eV for Sn and 0.00 eV for Hf, in equilibrium with elemental Hf, solid Hf₃C₂ from Alexandria and solid Hf₃SnC from OQMD. That heat depends on how stable solid Hf₃C₂ and solid Hf₃SnC really are, for which only a predicted structure was used. The higher the heat at saturation, the less dissolves. r²SCAN puts grey tin about 0.1 eV too low beside the metal, which raises a heat that is counted from it.", "With the Sn on Hf, relaxing moves the nearest atoms: 3 C by 0.05 Å outwards. The Sn ends 0.30 Å off the site, and as nearest neighbours has 3 C at 2.49 Å. By the cell's stress and the host's bulk modulus, each atom of Sn would shrink the crystal by 1.1 Å³, or 6% of a mean atom's volume. This state has no moments, and no run started with one on the solute.", "On C the Sn would change the volume by +21.7 Å³, and has 6 Hf at 2.62 Å.", "No site between the atoms was calculated. Each cell was relaxed again after the Sn had been pushed 0.3 Å off its place, so that no symmetry could hold it. That gained no more than 0.02 eV. A lower form may still have been missed. Zero-point motion and the entropy of vibrations are left out."]}, "run_times": {"this_property": ["Choice of a supercell: 2 s on 16 vCPUs (Intel Xeon).", "r²SCAN single point, 3 runs (12 atoms, 750 k-points): 2.1 to 2.7 min each on 4 vCPUs (Intel Xeon), summing to 7.1 min.", "r²SCAN single point, 2 runs (72 atoms, 5×5×5 k-mesh): 8.4 to 11 min each on 16 vCPUs.", "r²SCAN relaxation in a fixed cell, 6 runs (72 atoms, 18 k-points): from 73 s (4 steps) to 5.1 min (5 steps) on 16 vCPUs, summing to 15 min.", "Together these used 9.6 vCPU-hours.", "Its runs, timed or not, include those on the perfect crystal, but not any shared ones behind its elements' energies and its competing phases."]}}